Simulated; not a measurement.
{"formula": "Ta3O6N", "space_group": "Cm", "property": "Bader charges", "method": {"name": "r²SCAN, with Bader's analysis of the density", "program": "our DFT code", "known_error": "In our tests on over 100 crystals, our DFT code's and VASP's mean charges of an element differed by 0.01 e in the median, and by about 0.3 e at most, in perchlorates, where our DFT code's match a calculation with all the electrons."}, "notes": ["Sites are numbered by element in the order of the structure's list, and are given only where an element's atoms differ by 0.05 e or more.", "A Bader charge is not an oxidation state: in a salt it's usually smaller, and in an alloy it also counts how the atoms share the space.", "Our own script averages the atoms' charges, and gives any maximum of the density on a bond between two like atoms of a non-metal or metalloid to those atoms.", "The values leave out spin–orbit coupling.", "The remaining notes are on the crystal's structure and ground state.", "The gap in r²SCAN is typically 20 to 30% too narrow, by our tests."], "structure": {"cell": {"a": 20.724, "b": 3.855, "c": 11.924, "beta": 120}, "sites": [["Ta", "2a", 0, 0, 0], ["Ta", "2a", 0.0238, 0, 0.7457], ["Ta", "2a", 0.1027, 0, 0.3717], ["Ta", "2a", 0.2098, 0, 0.7411], ["Ta", "2a", 0.6284, 0, 0.0036], ["Ta", "2a", 0.7354, 0, 0.3705], ["Ta", "2a", 0.8113, 0, 0.0002], ["Ta", "2a", 0.8391, 0, 0.7391], ["Ta", "2a", 0.9199, 0, 0.373], ["O", "2a", 0.0184, 0, 0.3846], ["O", "2a", 0.0474, 0, 0.1844], ["O", "2a", 0.1269, 0, 0.7587], ["O", "2a", 0.1661, 0, 0.5629], ["O", "2a", 0.2104, 0, 0.37], ["O", "2a", 0.2946, 0, 0.9596], ["O", "2a", 0.3216, 0, 0.7477], ["O", "2a", 0.4187, 0, 0.3721], ["O", "2a", 0.5175, 0, 0.0019], ["O", "2a", 0.5477, 0, 0.7915], ["O", "2a", 0.6287, 0, 0.3742], ["O", "2a", 0.6715, 0, 0.1816], ["O", "2a", 0.7153, 0, 0.9959], ["O", "2a", 0.7904, 0, 0.559], ["O", "2a", 0.8199, 0, 0.3586], ["O", "2a", 0.8718, 0, 0.1776], ["O", "2a", 0.8957, 0, 0.9591], ["O", "2a", 0.9689, 0, 0.5671], ["N", "2a", 0.0923, 0, 0.969], ["N", "2a", 0.7481, 0, 0.7832], ["N", "2a", 0.9438, 0, 0.7915]], "relaxed_in": "r²SCAN", "starting_structure": "a calculated one from the Materials Project"}, "values": {"mean_charges_e": {"Ta": 2.99, "O": -1.22, "N": -1.64}, "charges_of_unlike_sites_e": {"Ta1": 2.98, "Ta2": 2.96, "Ta3": 3.06, "Ta4": 2.88, "Ta5": 2.9, "Ta6": 3.07, "Ta7": 3.04, "Ta8": 2.91, "Ta9": 3.13, "O1": -1.17, "O2": -1.2, "O3": -1.19, "O4": -1.19, "O5": -1.28, "O6": -1.27, "O7": -1.28, "O8": -1.19, "O9": -1.27, "O10": -1.28, "O11": -1.28, "O12": -1.19, "O13": -1.19, "O14": -1.19, "O15": -1.17, "O16": -1.18, "O17": -1.29, "O18": -1.18, "N1": -1.67, "N2": -1.68, "N3": -1.58}, "mean_basin_volumes_Å3": {"Ta": 9.5, "O": 15.2, "N": 14.2}}, "ground_state": {"method": "r²SCAN", "program": "our DFT code", "energy_above_hull_meV_per_atom": 9, "magnetic_order": "none"}, "notes_on_the_results": {"notes": ["The basins leave out 2% of the cell, where the density is under 0.001 electrons per bohr³."]}, "run_times": {"this_property": ["Our DFT code, r²SCAN single point with Bader charges (30 atoms, 96 k-points): 26 s on 16 vCPUs (AMD EPYC)."]}}